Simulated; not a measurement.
{"series": "CH3C(CH)N* + O* → CH3C(C)N* + OH*, on the clean faces of conductors", "what_changes": "the face", "about": "These values are gathered from the members' own records, and the series may have further members that aren't given here. A pair of members is compared in the methods that have both. The methods disagree on it if two put it in opposite orders, each by more than any stated margin, and it's otherwise too close to tell if one is within that margin. Signs are counted likewise. A percentage is null where the mean size is within the margin. Agreement between methods doesn't show that they're right.", "quantities": [{"quantity": "the reaction's energy, in eV", "methods_and_checks": ["Plane-wave PAW DFT. rev-vdW-DF2 made the structures and vibrations, from starts that learned potentials proposed, and r²SCAN+rVV10, optB88-vdW and RPBE are single points on those structures. optB88-vdW is close kin to rev-vdW-DF2, so their agreement shows little, and RPBE has no dispersion, so it binds large fragments too weakly. A star marks what is adsorbed. Each fragment is alone in its cell on a clean face, where a film that grows is crowded and rough. Energies are electronic, with no zero-point energy unless they say so. Against 9 binding energies of H, O and small molecules on Ru, Rh and Ir, derived from measurements, the mean absolute error was 0.33 eV (29% of the mean size) in rev-vdW-DF2, 0.49 (43%) in r²SCAN+rVV10, 0.33 (29%) in optB88-vdW and 0.29 (25%) in RPBE. In rev-vdW-DF2, all of them were too strong. RPBE's error is mostly that of NH₃ and two alkanes, which it binds too weakly or not at all. In rev-vdW-DF2, 7 differences between them of over 0.2 eV (0.61 on average) were 25% off, and 100% had the right sign. So rev-vdW-DF2 missed our pass mark (0.2 eV and 25%, with differences under 50% off and 85% right in sign). Trends between faces are barely tested. No measured case had a halogen, a precursor or a large ligand, or was on Mo or a compound."], "members": [{"member": "Co(0001)", "rev-vdW-DF2": 0.36, "r²SCAN+rVV10": 0.42, "optB88-vdW": 0.39, "RPBE": 0.37}, {"member": "Mo(321)", "rev-vdW-DF2": 0.51, "r²SCAN+rVV10": 0.48, "optB88-vdW": 0.58, "RPBE": 0.3}], "agreement": {"margin": 0.05, "all methods but RPBE": {"on_each_member's_sign": {"agree": 2, "disagree": 0}, "on_each_pair's_order": {"agree": 1, "disagree": 0}}, "all methods": {"on_each_member's_sign": {"agree": 2, "disagree": 0}, "on_each_pair's_order": {"agree": 0, "disagree": 1}}, "r²SCAN+rVV10 against rev-vdW-DF2": {"on_each_member's_sign": {"agree": 2, "disagree": 0}, "on_each_pair's_order": {"agree": 1, "disagree": 0}, "mean_difference": 0.015, "mean_absolute_difference_as_percent_of_the_mean_size": 10.3, "mean_absolute_difference_in_changes_between_members_as_percent_of_their_mean_size": 60.0}, "optB88-vdW against rev-vdW-DF2": {"on_each_member's_sign": {"agree": 2, "disagree": 0}, "on_each_pair's_order": {"agree": 1, "disagree": 0}, "mean_difference": 0.05, "mean_absolute_difference_as_percent_of_the_mean_size": 11.5, "mean_absolute_difference_in_changes_between_members_as_percent_of_their_mean_size": 26.7}, "RPBE against rev-vdW-DF2": {"on_each_member's_sign": {"agree": 2, "disagree": 0}, "on_each_pair's_order": {"agree": 0, "disagree": 1}, "mean_difference": -0.1, "mean_absolute_difference_as_percent_of_the_mean_size": 25.3, "mean_absolute_difference_in_changes_between_members_as_percent_of_their_mean_size": 146.7}}}, {"quantity": "the barrier, as the rise from the reactants to the highest of them, the top and the products, in eV", "methods_and_checks": ["Plane-wave PAW DFT. rev-vdW-DF2 made the structures and vibrations, from starts that learned potentials proposed, and r²SCAN+rVV10, optB88-vdW and RPBE are single points on those structures. optB88-vdW is close kin to rev-vdW-DF2, so their agreement shows little, and RPBE has no dispersion, so it binds large fragments too weakly. A star marks what is adsorbed. Each fragment is alone in its cell on a clean face, where a film that grows is crowded and rough. Energies are electronic, with no zero-point energy unless they say so. Against 15 barriers of small molecules on Ru, Rh, Ir and NiAl, derived from measurements (three are those of functionals that match molecular beams, one of them RPBE), the mean absolute error was 0.41 eV (46% of the mean size) in rev-vdW-DF2, 0.50 (55%) in r²SCAN+rVV10, 0.35 (39%) in optB88-vdW and 0.16 (18%) in RPBE. On average rev-vdW-DF2 put the 7 from the gas 0.56 eV (77%) too low, the 5 splittings on the surface 0.29 eV (31%) too low and the 3 recombinations 0.28 eV (22%) too high. In rev-vdW-DF2, 29 differences between them of over 0.2 eV (0.87 on average) were 58% off, and 86% had the right sign. So rev-vdW-DF2 missed our pass mark (0.2 eV and 25%, with differences under 50% off and 85% right in sign). RPBE met it. Trends between faces are barely tested. No measured case had a halogen, a precursor or a large ligand, or was on Mo or a silicide."], "members": [{"member": "Co(0001)", "rev-vdW-DF2": 1.2, "r²SCAN+rVV10": 1.26, "optB88-vdW": 1.28, "RPBE": 1.26}, {"member": "Mo(321)", "rev-vdW-DF2": 1.34, "r²SCAN+rVV10": 1.4, "optB88-vdW": 1.46, "RPBE": 1.37}], "agreement": {"margin": 0.05, "all methods but RPBE": {"on_each_member's_sign": {"agree": 2, "disagree": 0}, "on_each_pair's_order": {"agree": 1, "disagree": 0}}, "all methods": {"on_each_member's_sign": {"agree": 2, "disagree": 0}, "on_each_pair's_order": {"agree": 1, "disagree": 0}}, "r²SCAN+rVV10 against rev-vdW-DF2": {"on_each_member's_sign": {"agree": 2, "disagree": 0}, "on_each_pair's_order": {"agree": 1, "disagree": 0}, "mean_difference": 0.06, "mean_absolute_difference_as_percent_of_the_mean_size": 4.7, "mean_absolute_difference_in_changes_between_members_as_percent_of_their_mean_size": 0.0}, "optB88-vdW against rev-vdW-DF2": {"on_each_member's_sign": {"agree": 2, "disagree": 0}, "on_each_pair's_order": {"agree": 1, "disagree": 0}, "mean_difference": 0.1, "mean_absolute_difference_as_percent_of_the_mean_size": 7.9, "mean_absolute_difference_in_changes_between_members_as_percent_of_their_mean_size": 28.6}, "RPBE against rev-vdW-DF2": {"on_each_member's_sign": {"agree": 2, "disagree": 0}, "on_each_pair's_order": {"agree": 1, "disagree": 0}, "mean_difference": 0.045, "mean_absolute_difference_as_percent_of_the_mean_size": 3.5, "mean_absolute_difference_in_changes_between_members_as_percent_of_their_mean_size": 21.4}}}]}